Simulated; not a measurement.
{"series": "on several surfaces: SiMe₃(NHSiMe₃) binds at X–H and loses NHSiMe₃ as SiMe₃(NH₂)", "what_changes": "the surface", "about": "These values are gathered from the members' own records, and the series may have further members that aren't given here. A pair of members is compared in the methods that have both. The methods disagree on it if two put it in opposite orders, each by more than any stated margin, and it's otherwise too close to tell if one is within that margin. Signs are counted likewise. A percentage is null where the mean size is within the margin. Agreement between methods doesn't show that they're right.", "quantities": [{"quantity": "the barrier from the lowest earlier minimum on the surface to the saddle, in eV", "methods_and_checks": [{"for": ["amorphous SiO₂ with 4.1 OH per nm²", "α-cristobalite SiO₂(101) with 4.9 single silanols per nm²", "β-Si₃N₄(0001) with 6.0 NH₂ and 6.0 NH per nm²"], "about": "Plane-wave PAW DFT on slabs in the DFT code, with no zero-point terms. A learned potential proposed the structures, r²SCAN+rVV10 converged them, and any other method is a single point on those. This sort of step missed our check against measurements. Against 4 measured apparent activation energies, of silanes with silica's OH and of water with Al–CH₃, with zero-point terms added, r²SCAN+rVV10 was off by 0.27 eV on average (31% of their mean size), and too low in 2. On the same structures the error was 0.26 eV (30%) in HSE06-D3(BJ), 0.28 eV (33%) in rev-vdW-DF2, 0.48 eV (56%) in RPBE. Of 5 differences over 0.3 eV between those cases, r²SCAN+rVV10 had the right sign in 3, and was off by 0.45 eV (55%) on average. One reference was measured in supercritical CO₂, and one is our slope through two measured rates. No barrier of a metal precursor, or on a nitride, was checked. As a rough test of energies, one molecule's ligand exchanges in r²SCAN+rVV10 released this share of a whole cycle's measured heat, which includes the film's condensation: 72% for Al₂O₃. RPBE has no dispersion term, so can put a state that dispersion binds, as it does a large adsorbed molecule, far too high. The methods' agreement is therefore also counted without it. A value “on a cluster” is a hybrid's on the slab, corrected to the named method on a cluster that is cut from it, and so isn't independent of that hybrid's."}, {"for": ["hydroxylated monoclinic HfO₂(-111), with 2.3 terminal OH and 2.3 bridging OH per nm²", "hydroxylated α-Al₂O₃(0001), with 15.3 bridging OH per nm²"], "about": "Plane-wave PAW DFT on slabs in the DFT code, with no zero-point terms. A learned potential proposed the structures, r²SCAN+rVV10 converged them, and any other method is a single point on those. This sort of step missed our check against measurements. Against 4 measured apparent activation energies, of silanes with silica's OH and of water with Al–CH₃, with zero-point terms added, r²SCAN+rVV10 was off by 0.27 eV on average (31% of their mean size), and too low in 2. On the same structures the error was 0.26 eV (30%) in HSE06-D3(BJ), 0.28 eV (33%) in rev-vdW-DF2, 0.48 eV (56%) in RPBE. Of 5 differences over 0.3 eV between those cases, r²SCAN+rVV10 had the right sign in 3, and was off by 0.45 eV (55%) on average. One reference was measured in supercritical CO₂, and one is our slope through two measured rates. No barrier of a metal precursor, or on a nitride, was checked. As a rough test of energies, one molecule's ligand exchanges in r²SCAN+rVV10 released this share of a whole cycle's measured heat, which includes the film's condensation: 72% for Al₂O₃. RPBE has no dispersion term, so can put a state that dispersion binds, as it does a large adsorbed molecule, far too high. The methods' agreement is therefore also counted without it."}], "members": [{"member": "amorphous SiO₂ with 4.1 OH per nm²", "note": "It lies at whichever site of one amorphous patch its own search chose, so a difference from another member can be that of their sites.", "r²SCAN+rVV10": 0.6, "CCSD(T) on a cluster": 0.53, "HSE06-D3(BJ)": 0.65, "rev-vdW-DF2": 0.64, "RPBE": 0.77, "ωB97M-V": 0.51}, {"member": "hydroxylated monoclinic HfO₂(-111), with 2.3 terminal OH and 2.3 bridging OH per nm²", "note": "Its own record lists a doubt. It counts from the gas bound at another site.", "r²SCAN+rVV10": 0.91, "HSE06-D3(BJ)": 0.86, "rev-vdW-DF2": 0.83, "RPBE": 0.83, "ωB97M-V": 1.03}, {"member": "hydroxylated α-Al₂O₃(0001), with 15.3 bridging OH per nm²", "r²SCAN+rVV10": 2.15, "HSE06-D3(BJ)": 2.18, "rev-vdW-DF2": 1.97, "RPBE": 2.6, "ωB97M-V": 2.24}, {"member": "α-cristobalite SiO₂(101) with 4.9 single silanols per nm²", "r²SCAN+rVV10": 0.8, "CCSD(T) on a cluster": 0.82, "HSE06-D3(BJ)": 0.87, "rev-vdW-DF2": 0.75, "RPBE": 0.97, "ωB97M-V": 0.76}, {"member": "β-Si₃N₄(0001) with 6.0 NH₂ and 6.0 NH per nm²", "r²SCAN+rVV10": 2.1, "CCSD(T) on a cluster": 2.19, "HSE06-D3(BJ)": 2.15, "rev-vdW-DF2": 2.06, "RPBE": 2.57, "ωB97M-V": 2.15}], "agreement": {"margin": 0.03, "all methods but CCSD(T) on a cluster and RPBE": {"on_each_member's_sign": {"agree": 5, "disagree": 0}, "on_each_pair's_order": {"agree": 8, "disagree": 1, "too_close_to_tell": 1}}, "all methods": {"on_each_member's_sign": {"agree": 5, "disagree": 0}, "on_each_pair's_order": {"agree": 8, "disagree": 2}}, "HSE06-D3(BJ) against r²SCAN+rVV10": {"on_each_member's_sign": {"agree": 5, "disagree": 0}, "on_each_pair's_order": {"agree": 8, "disagree": 0, "too_close_to_tell": 2}, "mean_difference": 0.03, "mean_absolute_difference_as_percent_of_the_mean_size": 3.8, "mean_absolute_difference_in_changes_between_members_as_percent_of_their_mean_size": 5.9}, "rev-vdW-DF2 against r²SCAN+rVV10": {"on_each_member's_sign": {"agree": 5, "disagree": 0}, "on_each_pair's_order": {"agree": 9, "disagree": 1}, "mean_difference": -0.062, "mean_absolute_difference_as_percent_of_the_mean_size": 5.9, "mean_absolute_difference_in_changes_between_members_as_percent_of_their_mean_size": 10.9}, "ωB97M-V against r²SCAN+rVV10": {"on_each_member's_sign": {"agree": 5, "disagree": 0}, "on_each_pair's_order": {"agree": 10, "disagree": 0}, "mean_difference": 0.026, "mean_absolute_difference_as_percent_of_the_mean_size": 5.9, "mean_absolute_difference_in_changes_between_members_as_percent_of_their_mean_size": 12.5}, "RPBE against r²SCAN+rVV10": {"on_each_member's_sign": {"agree": 5, "disagree": 0}, "on_each_pair's_order": {"agree": 8, "disagree": 1, "too_close_to_tell": 1}, "mean_difference": 0.236, "mean_absolute_difference_as_percent_of_the_mean_size": 20.4, "mean_absolute_difference_in_changes_between_members_as_percent_of_their_mean_size": 31.4}, "CCSD(T) on a cluster against r²SCAN+rVV10": {"on_each_member's_sign": {"agree": 3, "disagree": 0}, "on_each_pair's_order": {"agree": 3, "disagree": 0}, "mean_difference": 0.0133, "mean_absolute_difference_as_percent_of_the_mean_size": 5.1, "mean_absolute_difference_in_changes_between_members_as_percent_of_their_mean_size": 10.7}}}, {"quantity": "the largest rise on the whole way from the reactants to the products, any desorption included, in eV", "methods_and_checks": [{"for": ["amorphous SiO₂ with 4.1 OH per nm²", "α-cristobalite SiO₂(101) with 4.9 single silanols per nm²", "β-Si₃N₄(0001) with 6.0 NH₂ and 6.0 NH per nm²"], "about": "Plane-wave PAW DFT on slabs in the DFT code, with no zero-point terms. A learned potential proposed the structures, r²SCAN+rVV10 converged them, and any other method is a single point on those. This sort of step missed our check against measurements. Against 4 measured apparent activation energies, of silanes with silica's OH and of water with Al–CH₃, with zero-point terms added, r²SCAN+rVV10 was off by 0.27 eV on average (31% of their mean size), and too low in 2. On the same structures the error was 0.26 eV (30%) in HSE06-D3(BJ), 0.28 eV (33%) in rev-vdW-DF2, 0.48 eV (56%) in RPBE. Of 5 differences over 0.3 eV between those cases, r²SCAN+rVV10 had the right sign in 3, and was off by 0.45 eV (55%) on average. One reference was measured in supercritical CO₂, and one is our slope through two measured rates. No barrier of a metal precursor, or on a nitride, was checked. As a rough test of energies, one molecule's ligand exchanges in r²SCAN+rVV10 released this share of a whole cycle's measured heat, which includes the film's condensation: 72% for Al₂O₃. RPBE has no dispersion term, so can put a state that dispersion binds, as it does a large adsorbed molecule, far too high. The methods' agreement is therefore also counted without it. A value “on a cluster” is a hybrid's on the slab, corrected to the named method on a cluster that is cut from it, and so isn't independent of that hybrid's."}, {"for": ["hydroxylated monoclinic HfO₂(-111), with 2.3 terminal OH and 2.3 bridging OH per nm²", "hydroxylated α-Al₂O₃(0001), with 15.3 bridging OH per nm²"], "about": "Plane-wave PAW DFT on slabs in the DFT code, with no zero-point terms. A learned potential proposed the structures, r²SCAN+rVV10 converged them, and any other method is a single point on those. This sort of step missed our check against measurements. Against 4 measured apparent activation energies, of silanes with silica's OH and of water with Al–CH₃, with zero-point terms added, r²SCAN+rVV10 was off by 0.27 eV on average (31% of their mean size), and too low in 2. On the same structures the error was 0.26 eV (30%) in HSE06-D3(BJ), 0.28 eV (33%) in rev-vdW-DF2, 0.48 eV (56%) in RPBE. Of 5 differences over 0.3 eV between those cases, r²SCAN+rVV10 had the right sign in 3, and was off by 0.45 eV (55%) on average. One reference was measured in supercritical CO₂, and one is our slope through two measured rates. No barrier of a metal precursor, or on a nitride, was checked. As a rough test of energies, one molecule's ligand exchanges in r²SCAN+rVV10 released this share of a whole cycle's measured heat, which includes the film's condensation: 72% for Al₂O₃. RPBE has no dispersion term, so can put a state that dispersion binds, as it does a large adsorbed molecule, far too high. The methods' agreement is therefore also counted without it."}], "members": [{"member": "amorphous SiO₂ with 4.1 OH per nm²", "note": "It lies at whichever site of one amorphous patch its own search chose, so a difference from another member can be that of their sites.", "r²SCAN+rVV10": 0.66, "CCSD(T) on a cluster": 0.69, "HSE06-D3(BJ)": 0.74, "rev-vdW-DF2": 0.64, "RPBE": 0.91, "ωB97M-V": 0.72}, {"member": "hydroxylated monoclinic HfO₂(-111), with 2.3 terminal OH and 2.3 bridging OH per nm²", "note": "Its own record lists a doubt.", "r²SCAN+rVV10": 1.29, "HSE06-D3(BJ)": 1.41, "rev-vdW-DF2": 1.07, "RPBE": 1.77, "ωB97M-V": 1.38}, {"member": "hydroxylated α-Al₂O₃(0001), with 15.3 bridging OH per nm²", "r²SCAN+rVV10": 2.15, "HSE06-D3(BJ)": 2.18, "rev-vdW-DF2": 1.97, "RPBE": 3.03, "ωB97M-V": 2.24}, {"member": "α-cristobalite SiO₂(101) with 4.9 single silanols per nm²", "r²SCAN+rVV10": 0.8, "CCSD(T) on a cluster": 0.82, "HSE06-D3(BJ)": 0.87, "rev-vdW-DF2": 0.75, "RPBE": 1.23, "ωB97M-V": 0.76}, {"member": "β-Si₃N₄(0001) with 6.0 NH₂ and 6.0 NH per nm²", "r²SCAN+rVV10": 2.1, "CCSD(T) on a cluster": 2.19, "HSE06-D3(BJ)": 2.15, "rev-vdW-DF2": 2.06, "RPBE": 2.98, "ωB97M-V": 2.15}], "agreement": {"margin": 0.03, "all methods but CCSD(T) on a cluster and RPBE": {"on_each_member's_sign": {"agree": 5, "disagree": 0}, "on_each_pair's_order": {"agree": 9, "disagree": 1}}, "all methods": {"on_each_member's_sign": {"agree": 5, "disagree": 0}, "on_each_pair's_order": {"agree": 9, "disagree": 1}}, "HSE06-D3(BJ) against r²SCAN+rVV10": {"on_each_member's_sign": {"agree": 5, "disagree": 0}, "on_each_pair's_order": {"agree": 9, "disagree": 0, "too_close_to_tell": 1}, "mean_difference": 0.07, "mean_absolute_difference_as_percent_of_the_mean_size": 5.0, "mean_absolute_difference_in_changes_between_members_as_percent_of_their_mean_size": 4.9}, "rev-vdW-DF2 against r²SCAN+rVV10": {"on_each_member's_sign": {"agree": 5, "disagree": 0}, "on_each_pair's_order": {"agree": 9, "disagree": 1}, "mean_difference": -0.102, "mean_absolute_difference_as_percent_of_the_mean_size": 7.3, "mean_absolute_difference_in_changes_between_members_as_percent_of_their_mean_size": 12.6}, "ωB97M-V against r²SCAN+rVV10": {"on_each_member's_sign": {"agree": 5, "disagree": 0}, "on_each_pair's_order": {"agree": 10, "disagree": 0}, "mean_difference": 0.05, "mean_absolute_difference_as_percent_of_the_mean_size": 4.7, "mean_absolute_difference_in_changes_between_members_as_percent_of_their_mean_size": 7.0}, "RPBE against r²SCAN+rVV10": {"on_each_member's_sign": {"agree": 5, "disagree": 0}, "on_each_pair's_order": {"agree": 10, "disagree": 0}, "mean_difference": 0.584, "mean_absolute_difference_as_percent_of_the_mean_size": 41.7, "mean_absolute_difference_in_changes_between_members_as_percent_of_their_mean_size": 40.0}, "CCSD(T) on a cluster against r²SCAN+rVV10": {"on_each_member's_sign": {"agree": 3, "disagree": 0}, "on_each_pair's_order": {"agree": 3, "disagree": 0}, "mean_difference": 0.0467, "mean_absolute_difference_as_percent_of_the_mean_size": 3.9, "mean_absolute_difference_in_changes_between_members_as_percent_of_their_mean_size": 4.9}}}, {"quantity": "the saddle's energy from the gas, in eV", "methods_and_checks": [{"for": ["amorphous SiO₂ with 4.1 OH per nm²", "α-cristobalite SiO₂(101) with 4.9 single silanols per nm²", "β-Si₃N₄(0001) with 6.0 NH₂ and 6.0 NH per nm²"], "about": "Plane-wave PAW DFT on slabs in the DFT code, with no zero-point terms. A learned potential proposed the structures, r²SCAN+rVV10 converged them, and any other method is a single point on those. This sort of step missed our check against measurements. Against 4 measured apparent activation energies, of silanes with silica's OH and of water with Al–CH₃, with zero-point terms added, r²SCAN+rVV10 was off by 0.27 eV on average (31% of their mean size), and too low in 2. On the same structures the error was 0.26 eV (30%) in HSE06-D3(BJ), 0.28 eV (33%) in rev-vdW-DF2, 0.48 eV (56%) in RPBE. Of 5 differences over 0.3 eV between those cases, r²SCAN+rVV10 had the right sign in 3, and was off by 0.45 eV (55%) on average. One reference was measured in supercritical CO₂, and one is our slope through two measured rates. No barrier of a metal precursor, or on a nitride, was checked. As a rough test of energies, one molecule's ligand exchanges in r²SCAN+rVV10 released this share of a whole cycle's measured heat, which includes the film's condensation: 72% for Al₂O₃. RPBE has no dispersion term, so can put a state that dispersion binds, as it does a large adsorbed molecule, far too high. The methods' agreement is therefore also counted without it. A value “on a cluster” is a hybrid's on the slab, corrected to the named method on a cluster that is cut from it, and so isn't independent of that hybrid's."}, {"for": ["hydroxylated monoclinic HfO₂(-111), with 2.3 terminal OH and 2.3 bridging OH per nm²", "hydroxylated α-Al₂O₃(0001), with 15.3 bridging OH per nm²"], "about": "Plane-wave PAW DFT on slabs in the DFT code, with no zero-point terms. A learned potential proposed the structures, r²SCAN+rVV10 converged them, and any other method is a single point on those. This sort of step missed our check against measurements. Against 4 measured apparent activation energies, of silanes with silica's OH and of water with Al–CH₃, with zero-point terms added, r²SCAN+rVV10 was off by 0.27 eV on average (31% of their mean size), and too low in 2. On the same structures the error was 0.26 eV (30%) in HSE06-D3(BJ), 0.28 eV (33%) in rev-vdW-DF2, 0.48 eV (56%) in RPBE. Of 5 differences over 0.3 eV between those cases, r²SCAN+rVV10 had the right sign in 3, and was off by 0.45 eV (55%) on average. One reference was measured in supercritical CO₂, and one is our slope through two measured rates. No barrier of a metal precursor, or on a nitride, was checked. As a rough test of energies, one molecule's ligand exchanges in r²SCAN+rVV10 released this share of a whole cycle's measured heat, which includes the film's condensation: 72% for Al₂O₃. RPBE has no dispersion term, so can put a state that dispersion binds, as it does a large adsorbed molecule, far too high. The methods' agreement is therefore also counted without it."}], "members": [{"member": "amorphous SiO₂ with 4.1 OH per nm²", "note": "It lies at whichever site of one amorphous patch its own search chose, so a difference from another member can be that of their sites.", "r²SCAN+rVV10": -0.6, "CCSD(T) on a cluster": -0.54, "HSE06-D3(BJ)": -0.68, "rev-vdW-DF2": -0.57, "RPBE": 0.91, "ωB97M-V": -0.63}, {"member": "hydroxylated monoclinic HfO₂(-111), with 2.3 terminal OH and 2.3 bridging OH per nm²", "note": "Its own record lists a doubt.", "r²SCAN+rVV10": -0.43, "HSE06-D3(BJ)": -0.63, "rev-vdW-DF2": -0.16, "RPBE": 1.77, "ωB97M-V": -0.44}, {"member": "hydroxylated α-Al₂O₃(0001), with 15.3 bridging OH per nm²", "r²SCAN+rVV10": 1.35, "HSE06-D3(BJ)": 1.23, "rev-vdW-DF2": 1.28, "RPBE": 3.03, "ωB97M-V": 1.38}, {"member": "α-cristobalite SiO₂(101) with 4.9 single silanols per nm²", "r²SCAN+rVV10": -0.13, "CCSD(T) on a cluster": -0.09, "HSE06-D3(BJ)": -0.14, "rev-vdW-DF2": -0.08, "RPBE": 1.23, "ωB97M-V": -0.16}, {"member": "β-Si₃N₄(0001) with 6.0 NH₂ and 6.0 NH per nm²", "r²SCAN+rVV10": 1.46, "CCSD(T) on a cluster": 1.5, "HSE06-D3(BJ)": 1.4, "rev-vdW-DF2": 1.51, "RPBE": 2.98, "ωB97M-V": 1.47}], "agreement": {"margin": 0.03, "all methods but CCSD(T) on a cluster and RPBE": {"on_each_member's_sign": {"agree": 5, "disagree": 0}, "on_each_pair's_order": {"agree": 10, "disagree": 0}}, "all methods": {"on_each_member's_sign": {"agree": 2, "disagree": 3}, "on_each_pair's_order": {"agree": 8, "disagree": 2}}, "HSE06-D3(BJ) against r²SCAN+rVV10": {"on_each_member's_sign": {"agree": 5, "disagree": 0}, "on_each_pair's_order": {"agree": 10, "disagree": 0}, "mean_difference": -0.094, "mean_absolute_difference_as_percent_of_the_mean_size": 11.8, "mean_absolute_difference_in_changes_between_members_as_percent_of_their_mean_size": 7.5}, "rev-vdW-DF2 against r²SCAN+rVV10": {"on_each_member's_sign": {"agree": 5, "disagree": 0}, "on_each_pair's_order": {"agree": 10, "disagree": 0}, "mean_difference": 0.066, "mean_absolute_difference_as_percent_of_the_mean_size": 11.8, "mean_absolute_difference_in_changes_between_members_as_percent_of_their_mean_size": 11.9}, "ωB97M-V against r²SCAN+rVV10": {"on_each_member's_sign": {"agree": 5, "disagree": 0}, "on_each_pair's_order": {"agree": 10, "disagree": 0}, "mean_difference": -0.006, "mean_absolute_difference_as_percent_of_the_mean_size": 2.8, "mean_absolute_difference_in_changes_between_members_as_percent_of_their_mean_size": 2.7}, "RPBE against r²SCAN+rVV10": {"on_each_member's_sign": {"agree": 2, "disagree": 3}, "on_each_pair's_order": {"agree": 8, "disagree": 2}, "mean_difference": 1.65, "mean_absolute_difference_as_percent_of_the_mean_size": 208.3, "mean_absolute_difference_in_changes_between_members_as_percent_of_their_mean_size": 31.4}, "CCSD(T) on a cluster against r²SCAN+rVV10": {"on_each_member's_sign": {"agree": 3, "disagree": 0}, "on_each_pair's_order": {"agree": 3, "disagree": 0}, "mean_difference": 0.0467, "mean_absolute_difference_as_percent_of_the_mean_size": 6.4, "mean_absolute_difference_in_changes_between_members_as_percent_of_their_mean_size": 1.0}}}, {"quantity": "the adsorption energy, in eV", "methods_and_checks": [{"for": ["amorphous SiO₂ with 4.1 OH per nm²", "α-cristobalite SiO₂(101) with 4.9 single silanols per nm²", "β-Si₃N₄(0001) with 6.0 NH₂ and 6.0 NH per nm²"], "about": "Plane-wave PAW DFT on slabs in the DFT code, with no zero-point terms. A learned potential proposed the structures, r²SCAN+rVV10 converged them, and any other method is a single point on those. This sort of step missed our check against measurements. Against 4 measured apparent activation energies, of silanes with silica's OH and of water with Al–CH₃, with zero-point terms added, r²SCAN+rVV10 was off by 0.27 eV on average (31% of their mean size), and too low in 2. On the same structures the error was 0.26 eV (30%) in HSE06-D3(BJ), 0.28 eV (33%) in rev-vdW-DF2, 0.48 eV (56%) in RPBE. Of 5 differences over 0.3 eV between those cases, r²SCAN+rVV10 had the right sign in 3, and was off by 0.45 eV (55%) on average. One reference was measured in supercritical CO₂, and one is our slope through two measured rates. No barrier of a metal precursor, or on a nitride, was checked. As a rough test of energies, one molecule's ligand exchanges in r²SCAN+rVV10 released this share of a whole cycle's measured heat, which includes the film's condensation: 72% for Al₂O₃. RPBE has no dispersion term, so can put a state that dispersion binds, as it does a large adsorbed molecule, far too high. The methods' agreement is therefore also counted without it. A value “on a cluster” is a hybrid's on the slab, corrected to the named method on a cluster that is cut from it, and so isn't independent of that hybrid's."}, {"for": ["hydroxylated monoclinic HfO₂(-111), with 2.3 terminal OH and 2.3 bridging OH per nm²", "hydroxylated α-Al₂O₃(0001), with 15.3 bridging OH per nm²"], "about": "Plane-wave PAW DFT on slabs in the DFT code, with no zero-point terms. A learned potential proposed the structures, r²SCAN+rVV10 converged them, and any other method is a single point on those. This sort of step missed our check against measurements. Against 4 measured apparent activation energies, of silanes with silica's OH and of water with Al–CH₃, with zero-point terms added, r²SCAN+rVV10 was off by 0.27 eV on average (31% of their mean size), and too low in 2. On the same structures the error was 0.26 eV (30%) in HSE06-D3(BJ), 0.28 eV (33%) in rev-vdW-DF2, 0.48 eV (56%) in RPBE. Of 5 differences over 0.3 eV between those cases, r²SCAN+rVV10 had the right sign in 3, and was off by 0.45 eV (55%) on average. One reference was measured in supercritical CO₂, and one is our slope through two measured rates. No barrier of a metal precursor, or on a nitride, was checked. As a rough test of energies, one molecule's ligand exchanges in r²SCAN+rVV10 released this share of a whole cycle's measured heat, which includes the film's condensation: 72% for Al₂O₃. RPBE has no dispersion term, so can put a state that dispersion binds, as it does a large adsorbed molecule, far too high. The methods' agreement is therefore also counted without it."}], "members": [{"member": "amorphous SiO₂ with 4.1 OH per nm²", "note": "It lies at whichever site of one amorphous patch its own search chose, so a difference from another member can be that of their sites.", "r²SCAN+rVV10": -1.11, "CCSD(T) on a cluster": -1.05, "HSE06-D3(BJ)": -1.25, "rev-vdW-DF2": -1.06, "RPBE": 0.27, "ωB97M-V": -1.08}, {"member": "hydroxylated monoclinic HfO₂(-111), with 2.3 terminal OH and 2.3 bridging OH per nm²", "note": "Its own record lists a doubt.", "r²SCAN+rVV10": -1.34, "HSE06-D3(BJ)": -1.49, "rev-vdW-DF2": -1.0, "RPBE": 1.06, "ωB97M-V": -1.47}, {"member": "hydroxylated α-Al₂O₃(0001), with 15.3 bridging OH per nm²", "r²SCAN+rVV10": -0.79, "HSE06-D3(BJ)": -0.96, "rev-vdW-DF2": -0.69, "RPBE": 0.43, "ωB97M-V": -0.86}, {"member": "α-cristobalite SiO₂(101) with 4.9 single silanols per nm²", "r²SCAN+rVV10": -0.93, "CCSD(T) on a cluster": -0.9, "HSE06-D3(BJ)": -1.01, "rev-vdW-DF2": -0.84, "RPBE": 0.26, "ωB97M-V": -0.92}, {"member": "β-Si₃N₄(0001) with 6.0 NH₂ and 6.0 NH per nm²", "r²SCAN+rVV10": -0.64, "CCSD(T) on a cluster": -0.69, "HSE06-D3(BJ)": -0.74, "rev-vdW-DF2": -0.55, "RPBE": 0.41, "ωB97M-V": -0.68}], "agreement": {"margin": 0.03, "all methods but CCSD(T) on a cluster and RPBE": {"on_each_member's_sign": {"agree": 5, "disagree": 0}, "on_each_pair's_order": {"agree": 9, "disagree": 1}}, "all methods": {"on_each_member's_sign": {"agree": 0, "disagree": 5}, "on_each_pair's_order": {"agree": 4, "disagree": 4, "too_close_to_tell": 2}}, "HSE06-D3(BJ) against r²SCAN+rVV10": {"on_each_member's_sign": {"agree": 5, "disagree": 0}, "on_each_pair's_order": {"agree": 10, "disagree": 0}, "mean_difference": -0.128, "mean_absolute_difference_as_percent_of_the_mean_size": 13.3, "mean_absolute_difference_in_changes_between_members_as_percent_of_their_mean_size": 13.4}, "rev-vdW-DF2 against r²SCAN+rVV10": {"on_each_member's_sign": {"agree": 5, "disagree": 0}, "on_each_pair's_order": {"agree": 9, "disagree": 1}, "mean_difference": 0.134, "mean_absolute_difference_as_percent_of_the_mean_size": 13.9, "mean_absolute_difference_in_changes_between_members_as_percent_of_their_mean_size": 34.3}, "ωB97M-V against r²SCAN+rVV10": {"on_each_member's_sign": {"agree": 5, "disagree": 0}, "on_each_pair's_order": {"agree": 10, "disagree": 0}, "mean_difference": -0.04, "mean_absolute_difference_as_percent_of_the_mean_size": 5.8, "mean_absolute_difference_in_changes_between_members_as_percent_of_their_mean_size": 23.3}, "RPBE against r²SCAN+rVV10": {"on_each_member's_sign": {"agree": 0, "disagree": 5}, "on_each_pair's_order": {"agree": 4, "disagree": 4, "too_close_to_tell": 2}, "mean_difference": 1.45, "mean_absolute_difference_as_percent_of_the_mean_size": 150.5, "mean_absolute_difference_in_changes_between_members_as_percent_of_their_mean_size": 168.0}, "CCSD(T) on a cluster against r²SCAN+rVV10": {"on_each_member's_sign": {"agree": 3, "disagree": 0}, "on_each_pair's_order": {"agree": 3, "disagree": 0}, "mean_difference": 0.0133, "mean_absolute_difference_as_percent_of_the_mean_size": 5.2, "mean_absolute_difference_in_changes_between_members_as_percent_of_their_mean_size": 23.4}}}, {"quantity": "the reaction energy, in eV", "methods_and_checks": [{"for": ["amorphous SiO₂ with 4.1 OH per nm²", "α-cristobalite SiO₂(101) with 4.9 single silanols per nm²", "β-Si₃N₄(0001) with 6.0 NH₂ and 6.0 NH per nm²"], "about": "Plane-wave PAW DFT on slabs in the DFT code, with no zero-point terms. A learned potential proposed the structures, r²SCAN+rVV10 converged them, and any other method is a single point on those. This sort of step missed our check against measurements. Against 4 measured apparent activation energies, of silanes with silica's OH and of water with Al–CH₃, with zero-point terms added, r²SCAN+rVV10 was off by 0.27 eV on average (31% of their mean size), and too low in 2. On the same structures the error was 0.26 eV (30%) in HSE06-D3(BJ), 0.28 eV (33%) in rev-vdW-DF2, 0.48 eV (56%) in RPBE. Of 5 differences over 0.3 eV between those cases, r²SCAN+rVV10 had the right sign in 3, and was off by 0.45 eV (55%) on average. One reference was measured in supercritical CO₂, and one is our slope through two measured rates. No barrier of a metal precursor, or on a nitride, was checked. As a rough test of energies, one molecule's ligand exchanges in r²SCAN+rVV10 released this share of a whole cycle's measured heat, which includes the film's condensation: 72% for Al₂O₃. RPBE has no dispersion term, so can put a state that dispersion binds, as it does a large adsorbed molecule, far too high. The methods' agreement is therefore also counted without it. A value “on a cluster” is a hybrid's on the slab, corrected to the named method on a cluster that is cut from it, and so isn't independent of that hybrid's."}, {"for": ["hydroxylated monoclinic HfO₂(-111), with 2.3 terminal OH and 2.3 bridging OH per nm²", "hydroxylated α-Al₂O₃(0001), with 15.3 bridging OH per nm²"], "about": "Plane-wave PAW DFT on slabs in the DFT code, with no zero-point terms. A learned potential proposed the structures, r²SCAN+rVV10 converged them, and any other method is a single point on those. This sort of step missed our check against measurements. Against 4 measured apparent activation energies, of silanes with silica's OH and of water with Al–CH₃, with zero-point terms added, r²SCAN+rVV10 was off by 0.27 eV on average (31% of their mean size), and too low in 2. On the same structures the error was 0.26 eV (30%) in HSE06-D3(BJ), 0.28 eV (33%) in rev-vdW-DF2, 0.48 eV (56%) in RPBE. Of 5 differences over 0.3 eV between those cases, r²SCAN+rVV10 had the right sign in 3, and was off by 0.45 eV (55%) on average. One reference was measured in supercritical CO₂, and one is our slope through two measured rates. No barrier of a metal precursor, or on a nitride, was checked. As a rough test of energies, one molecule's ligand exchanges in r²SCAN+rVV10 released this share of a whole cycle's measured heat, which includes the film's condensation: 72% for Al₂O₃. RPBE has no dispersion term, so can put a state that dispersion binds, as it does a large adsorbed molecule, far too high. The methods' agreement is therefore also counted without it."}], "members": [{"member": "amorphous SiO₂ with 4.1 OH per nm²", "note": "In RPBE another of its products lies lower. It lies at whichever site of one amorphous patch its own search chose, so a difference from another member can be that of their sites.", "r²SCAN+rVV10": -0.88, "HSE06-D3(BJ)": -0.9, "rev-vdW-DF2": -0.81, "RPBE": -0.45, "ωB97M-V": -0.87}, {"member": "hydroxylated monoclinic HfO₂(-111), with 2.3 terminal OH and 2.3 bridging OH per nm²", "note": "Its own record lists a doubt.", "r²SCAN+rVV10": -0.92, "HSE06-D3(BJ)": -1.0, "rev-vdW-DF2": -0.79, "RPBE": -0.2, "ωB97M-V": -0.99}, {"member": "hydroxylated α-Al₂O₃(0001), with 15.3 bridging OH per nm²", "r²SCAN+rVV10": -0.41, "HSE06-D3(BJ)": -0.49, "rev-vdW-DF2": -0.32, "RPBE": 0.44, "ωB97M-V": -0.45}, {"member": "α-cristobalite SiO₂(101) with 4.9 single silanols per nm²", "r²SCAN+rVV10": -0.83, "HSE06-D3(BJ)": -0.89, "rev-vdW-DF2": -0.78, "RPBE": -0.52, "ωB97M-V": -0.84}, {"member": "β-Si₃N₄(0001) with 6.0 NH₂ and 6.0 NH per nm²", "r²SCAN+rVV10": -0.18, "CCSD(T) on a cluster": -0.21, "HSE06-D3(BJ)": -0.31, "rev-vdW-DF2": -0.16, "RPBE": 0.28, "ωB97M-V": -0.2}], "agreement": {"margin": 0.03, "all methods but RPBE and CCSD(T) on a cluster": {"on_each_member's_sign": {"agree": 5, "disagree": 0}, "on_each_pair's_order": {"agree": 7, "disagree": 0, "too_close_to_tell": 3}}, "all methods": {"on_each_member's_sign": {"agree": 3, "disagree": 2}, "on_each_pair's_order": {"agree": 6, "disagree": 4}}, "HSE06-D3(BJ) against r²SCAN+rVV10": {"on_each_member's_sign": {"agree": 5, "disagree": 0}, "on_each_pair's_order": {"agree": 9, "disagree": 0, "too_close_to_tell": 1}, "mean_difference": -0.074, "mean_absolute_difference_as_percent_of_the_mean_size": 11.5, "mean_absolute_difference_in_changes_between_members_as_percent_of_their_mean_size": 12.3}, "rev-vdW-DF2 against r²SCAN+rVV10": {"on_each_member's_sign": {"agree": 5, "disagree": 0}, "on_each_pair's_order": {"agree": 7, "disagree": 0, "too_close_to_tell": 3}, "mean_difference": 0.072, "mean_absolute_difference_as_percent_of_the_mean_size": 11.2, "mean_absolute_difference_in_changes_between_members_as_percent_of_their_mean_size": 13.3}, "ωB97M-V against r²SCAN+rVV10": {"on_each_member's_sign": {"agree": 5, "disagree": 0}, "on_each_pair's_order": {"agree": 9, "disagree": 0, "too_close_to_tell": 1}, "mean_difference": -0.026, "mean_absolute_difference_as_percent_of_the_mean_size": 4.7, "mean_absolute_difference_in_changes_between_members_as_percent_of_their_mean_size": 9.7}, "RPBE against r²SCAN+rVV10": {"on_each_member's_sign": {"agree": 3, "disagree": 2}, "on_each_pair's_order": {"agree": 6, "disagree": 4}, "mean_difference": 0.554, "mean_absolute_difference_as_percent_of_the_mean_size": 86.0, "mean_absolute_difference_in_changes_between_members_as_percent_of_their_mean_size": 70.3}}}]}